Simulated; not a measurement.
{"formula": "BaGe4O9", "space_group": "P321", "property": "spin–orbit splittings at the band edges", "method": {"name": "r²SCAN with spin–orbit coupling", "program": "dft", "known_error": "In our tests on 11 semiconductors with no atom heavier than tellurium, r²SCAN's split-off energies were typically 5% under the measured ones (in Carrier and Wei, arXiv:cond-mat/0403409), while its gaps are usually too narrow, and its spin splittings have had only one test against measurement (Sakano et al., arXiv:1205.3005)."}, "notes": ["The bands, and so the gap, were made self-consistent with spin–orbit coupling, with no atom moved.", "The remaining notes are on the crystal's structure and ground state.", "The gap in r²SCAN is typically 20 to 30% too narrow, by our tests."], "values": {"r²SCAN_gap_without_the_coupling_eV": 4.04, "r²SCAN_gap_with_the_coupling_eV": 4.04, "valence_top_at": "Γ", "conduction_bottom_at": "Γ", "valence_spin_splitting_meV": 0, "valence_spin_splitting_coefficient_α_eV_Å": "under 0.05", "conduction_spin_splitting_meV": 0, "conduction_spin_splitting_coefficient_α_eV_Å": "under 0.05"}, "structure": {"cell": {"a": 11.65, "c": 4.755}, "sites": [["Ba", "3e", 0.332, 0, 0], ["Ge", "1a", 0, 0, 0], ["Ge", "2d", "1/3", "2/3", 0.101], ["Ge", "3f", 0.821, 0, 0.5], ["Ge", "6g", 0.1498, 0.6625, 0.5916], ["O", "3f", 0.5179, 0, 0.5], ["O", "6g", 0.0636, 0.1518, 0.2352], ["O", "6g", 0.1115, 0.7868, 0.6916], ["O", "6g", 0.182, 0.5884, 0.8752], ["O", "6g", 0.2502, 0.5137, 0.3256]], "relaxed_in": "r²SCAN", "starting_structure": "a calculated one from the Materials Project"}, "ground_state": {"method": "r²SCAN", "program": "dft", "energy_above_hull_meV_per_atom": 0, "magnetic_order": "none"}, "notes_on_the_results": {"notes": ["Without the coupling, neither edge is a threefold level that lies clear of the other bands, so no split-off energy is given.", "Spins at the valence edge: the band's two branches lie within 1 meV of each other. Near Γ they have no splitting that is linear in k, or one with a coefficient under 0.05 eV Å.", "Spins at the conduction edge: the band's two branches lie within 1 meV of each other. Near Γ they have no splitting that is linear in k, or one with a coefficient under 0.05 eV Å."]}, "run_times": {"this_property": ["r²SCAN+SOC single point with band energies (42 atoms, 20 k-points, with a search for the band edges): 29 min on 16 vCPUs (AMD EPYC)."]}}